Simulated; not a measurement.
{"formula": "CsDyS2", "space_group": "R-3m", "property": "effective masses", "method": {"name": "r²SCAN+rVV10 without spin–orbit coupling or phonons, as the bare bands' conductivity masses, averaged over each edge's carriers at 300 K", "program": "Our DFT code and BoltzTraP2 26.3.1", "known_error": "We have no test with 4f electrons in the core, and in our tests against HSE06 with spin–orbit coupling, r²SCAN's mean masses were 8% off for the electrons of 12 semiconductors and 13% off for the holes of nine, which were mostly too light."}, "notes": ["A carrier's mass is the harmonic mean over directions.", "The distance to the next band is the least at one k-point, among the states within 0.1 eV of the edge.", "Real 4f levels, which are left out, can lie within the gap, and then take the place of a band edge.", "Spin–orbit coupling splits a degenerate valence top, and can make the holes' density-of-states mass lighter.", "Coordinates of k are in the reciprocal axes of the conventional cell.", "The remaining notes are on the crystal's structure and ground state.", "Dy is calculated as trivalent, with its 4f electrons held in the core, so their moment and levels are left out. Its PAW file is pslibrary's, regenerated with an added f projector that was set by agreement with VASP.", "The gap in r²SCAN+rVV10 is usually too narrow, but the 4f levels that are left out, above all Pr's and Tb's, can really lie inside a wide gap, and make the real one narrower still."], "structure": {"cell": {"a": 4.052, "c": 24.061}, "sites": [["Cs", "3a", 0, 0, 0], ["Dy", "3b", 0, 0, 0.5], ["S", "6c", 0, 0, 0.2276]], "relaxed_in": "r²SCAN+rVV10", "starting_structure": "a calculated one from the Materials Project"}, "values": {"electron_mass_mₑ": 0.47, "electron_masses_by_direction_mₑ": {"in the ab plane": 0.43, "along c": 0.56}, "electron_density_of_states_mass_mₑ": 1.1, "effective_density_of_conduction_states_at_300_K_per_cm3": 3.1e+19, "conduction_bottom_at": "zone-boundary point k = (0, 0.5, 1)", "distance_to_the_next_conduction_band_eV": 2.07, "hole_mass_mₑ": 0.93, "hole_masses_by_direction_mₑ": {"in the ab plane": 0.66, "along c": 4.7}, "hole_density_of_states_mass_mₑ": 1.9, "effective_density_of_valence_states_at_300_K_per_cm3": 6.5e+19, "valence_top_at": "Γ", "distance_to_the_next_valence_band_eV": 0.0}, "ground_state": {"method": "r²SCAN+rVV10", "program": "our DFT code", "energy_above_hull_meV_per_atom": 0, "magnetic_order_without_4f_moments": "none"}, "notes_on_the_results": {"notes": ["Two bands meet at the valence top."]}, "run_times": {"this_property": ["Our DFT code, r²SCAN+rVV10 single point with band energies, 6 runs (4 atoms, 100 k-points): from 6 s (bands at 58 k-points) to 14 s (bands at 254 k-points) on 4 vCPUs (AMD EPYC), summing to 63 s.", "BoltzTraP2, band interpolation and Boltzmann transport (4 atoms, 4 bands, 591 irreducible k-points): 45 s on 4 vCPUs (AMD EPYC).", "Together these used 7.2 vCPU-minutes."]}}